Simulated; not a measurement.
{"formula": "Pt2SnS6", "space_group": "C2/m", "property": "point defect", "of": {"defect": "Cr on Sn's site"}, "method": {"name": "r²SCAN+rVV10 supercell at one k-point, searched from several starting structures in PBEsol, corrected for its size, and set against HSE06's band edges", "program": "VASP 6.6.1, with our DFT code for the band edges and the permittivity, and pydefect 0.10.1 for the correction", "known_error": "Twenty-nine levels of Ti to Cu, nearly all in tetrahedral semiconductors, were 0.2 eV from measured ones on average, but both in gaps of over 3.5 eV were 0.8 too high; formation energies were 0.5 eV off for Schottky and Frenkel pairs, nearly all in halides, and a like calculation of neutral oxygen vacancies was 0.8 eV off."}, "notes": ["Charges from +2 to −2 were calculated, in a supercell of 54 atoms whose images lie 10.7 Å apart. There, at one mean-value k-point, away from Γ, VASP relaxed 29 defect structures with PBEsol, and then, with r²SCAN+rVV10, the best at each charge that the defect held. A relaxation stops, often at its first step in the second functional, once it is predicted to gain under 4 meV more in the first or 8 meV in the second, and that gain is counted. One that runs out of steps may have up to 50 meV left. The size correction (after Kumagai and Oba) uses a static permittivity of 6.4 to 16.0 by axis.", "Only the nearest neighbours are listed, so longer bonds may be left out.", "The remaining notes are on the crystal's structure and ground state.", "The gap in r²SCAN+rVV10 is typically 20 to 30% too narrow, by our tests."], "caution": "Some of these results are doubtful; see the notes after them.", "structure": {"cell": {"a": 11.417, "b": 3.579, "c": 9.937, "beta": 113.78}, "sites": [["Pt", "4i", 0.3312, 0, 0.6641], ["Sn", "2a", 0, 0, 0], ["S", "4i", 0.0165, 0, 0.2647], ["S", "4i", 0.3206, 0, 0.42], ["S", "4i", 0.3257, 0, 0.9016]], "relaxed_in": "r²SCAN+rVV10", "starting_structure": "a calculated one from the Alexandria database"}, "values": {"host_band_gap_eV": 1.93, "stable_charges": [0, -1], "further_charges_may_be_stable": true, "transition_levels": [{"charges": "0/-1", "above_valence_band_eV": null, "below_conduction_band_eV": null}], "formation_energy_with_fermi_level_at_valence_band_top_eV": {"0": null, "-1": 1.42}, "formation_energy_with_fermi_level_in_mid_gap_eV": 0.46, "growth_for_these_energies": {"favours_the_defect": "most", "chemical_potentials_from_elements_at_0_K_eV": {"Cr": -2.65, "Sn": -1.72}, "in_equilibrium_with": ["elemental S", "solid PtS₂ from the Materials Project", "solid Cr₂S₃ from the Materials Project"]}, "unpaired_electrons": {"-1": 3}}, "ground_state": {"method": "r²SCAN+rVV10", "program": "our DFT code", "energy_above_hull_meV_per_atom": 0, "magnetic_order": "none"}, "notes_on_the_results": {"notes": ["Aligned by the mean electrostatic potential, HSE06's valence-band top lies 0.27 eV below r²SCAN+rVV10's, and its conduction-band bottom 0.26 eV above r²SCAN+rVV10's, whose gap is 1.40 eV with the supercell's settings. These values leave out spin–orbit coupling, which widens the ground state's gap by 0.02 eV. Unless it is said below, a deep level stays put while those edges move, so its depth changes by that edge's shift.", "The level (0/−1) isn't given: a further hole may well be held like the one before it, but this method can't show how deeply. It isn't known whether the defect can turn positive.", "At a charge of −1, with three unpaired electrons and 85% of the atoms' spin on one Cr, it has 6 S at 2.42 Å, where Sn had 6 S at 2.56 Å.", "Where Cr has a partly filled d or f shell, its levels are less sure, since r²SCAN misplaces such a shell. At a charge of +2 a state with two unpaired electrons lay lowest in PBEsol, but had some of its charge in a band. So the one that was kept, with no unpaired electrons, may be an excited state, and that charge more stable than it seems.", "These further numbers aren't settled. A state at a charge of 0 isn't counted, since some of the charge is in a band. If it is counted, then by r²SCAN+rVV10's own states, at +2, +1, 0, −1 and −2, (0/−1) lies 0.18 eV above the valence-band top. A carrier in a wide orbital is counted from its band edge there, and moves with it from r²SCAN to HSE06. The energy of so spread a hole depends on the cell. At its one k-point, the perfect crystal's highest filled level lies 0.09 eV below the valence-band top.", "These numbers aren't settled, and are only for information. With the Fermi level at the valence-band top, the formation energy came out at 1.29 eV or less at a charge of 0. A bound isn't a run's energy, but that of the next charge with a weakly bound carrier added.", "With the Fermi level at the valence-band top, the formation energy is 2.15 eV at a charge of +2 and 5.76 eV at −2. By these runs those charges are never stable, and in a larger cell the defect may not keep them.", "With the Fermi level less than 0.51 eV below the conduction-band bottom its energy is below zero, so it would form until it had pushed the Fermi level back."]}, "run_times": {"this_property": ["Our DFT code, r²SCAN single point, 2 runs (9 atoms): 9 s (54 k-points) and 17 s (240 k-points) on 4 vCPUs (AMD EPYC).", "Our DFT code, r²SCAN single point with band energies, 4 runs (9 atoms, 54 k-points): from 10 s (bands at 15 k-points) to 17 s (bands at 103 k-points) on 4 vCPUs (AMD EPYC), summing to 50 s.", "Our DFT code, HSE06 single point with band energies (9 atoms, 120 k-points, bands at 8 k-points): 2.9 min on 16 vCPUs (Intel Xeon).", "Our DFT code, r²SCAN single point with band energies (9 atoms, 135 k-points, bands at 4 k-points): 14 s on 4 vCPUs (Intel Xeon).", "Our DFT code, r²SCAN DFPT Γ-point phonons, permittivity and Born charges with their ground state (9 atoms, 120 k-points, further k-points of its own for the field's response): 1.8 min on 16 vCPUs (Intel Xeon).", "pydefect, finite-size charge corrections, 27 runs: 2 to 4 s each on 4 vCPUs (Intel Xeon), summing to 80 s.", "Its runs, timed or not, include those on the perfect crystal, and any on an element, but not those behind its hull of competing phases."]}}